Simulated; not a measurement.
{"formula": "K4Er3ScO8", "space_group": "R-3m", "property": "point defect", "of": {"defect": "Sc on Er's site"}, "method": {"name": "HSE06 supercell at one k-point, with the atoms held where r²SCAN left them after a search in PBEsol, and corrected for its size", "program": "VASP 6.6.1, with our DFT code for the band gap and the permittivities, and pydefect 0.10.1 for the correction"}, "notes": ["Charges from +4 to −2 were calculated, in a supercell of 64 atoms whose images lie 9.9 Å apart. There, at one mean-value k-point, away from Γ, VASP relaxed 21 defect structures with PBEsol, and then, with r²SCAN, the best at each charge that the defect held. A relaxation stops, often at its first step in the second functional, once it is predicted to gain under 4 meV more in the first or 8 meV in the second, and that gain is counted. One that runs out of steps may have up to 50 meV left. The size correction (after Kumagai and Oba) uses a static permittivity of 8.7 to 18.5 by axis.", "An electron that might trap itself beside it wasn't sought.", "The remaining notes are on the crystal's structure and ground state.", "Er is calculated as trivalent, with its 4f electrons held in the core, so their moment and levels are left out. Its PAW file is pslibrary's, regenerated with an added f projector that was set by agreement with VASP.", "The gap in r²SCAN is usually too narrow, but the 4f levels that are left out, above all Pr's and Tb's, can really lie inside a wide gap, and make the real one narrower still."], "caution": "Some of these results are doubtful; see the notes after them.", "structure": {"cell": {"a": 6.724, "c": 18.493}, "sites": [["K", "3a", 0, 0, 0], ["K", "9e", 0.5, 0, 0], ["Er", "9d", 0.5, 0, 0.5], ["Sc", "3b", 0, 0, 0.5], ["O", "6c", 0, 0, 0.2285], ["O", "18h", 0.1617, 0.8383, 0.5607]], "relaxed_in": "r²SCAN", "starting_structure": "a calculated one from the Alexandria database"}, "values": {"stable_charges": null, "transition_levels": null}, "ground_state": {"method": "r²SCAN", "program": "our DFT code", "energy_above_hull_meV_per_atom": 11, "magnetic_order_without_4f_moments": "none"}, "notes_on_the_results": {"notes": ["VASP then ran HSE06 on two of the defect's structures and on the perfect cell, with the atoms held. Those are the states that were stable in r²SCAN or might become so, with any other spin that lay lowest in PBEsol but that neither of the two could hold, and the hybrid hasn't tested any other charge. The valence-band top is the perfect cell's highest level, moved by r²SCAN's step from its k-point to the true top, and the gap of 5.5 eV is HSE06's by our DFT code. The 4f electrons of Er are held in the core, so any band edge, level or trapping that they would bring is left out.", "Its levels in HSE06 aren't settled, since the study in r²SCAN, with self-interaction taken out, traps a hole on it, and the hybrid binds it less than that study does, and by under 0.6 eV if at all, on a structure from that study.", "Counting from the valence-band top, the study from r²SCAN's energies, in the same gap, has (+1/0) at 0.70 eV. That study's energy at a charge of +1 isn't plain r²SCAN's, whose self-interaction tends to spread a carrier. The trapped hole's energy is taken from its orbital, as calculated in the same structure without that carrier. Not all of that study's levels are settled.", "These further numbers aren't settled. By HSE06's own states, at +1 and 0, (+1/0) lies 0.32 eV above the valence-band top."], "on_the_method": {"known_error": "This sort of defect wasn't checked systematically, but donors' levels deeper than 0.1 eV were 0.3 eV from measured ones on average, and anion vacancies' 0.5 eV."}}, "run_times": {"this_property": ["Our DFT code, r²SCAN single point (16 atoms, 50 k-points): 3 s on 4 vCPUs (AMD EPYC).", "Our DFT code, HSE06 single point with band energies (16 atoms, 25 k-points, bands at 1 k-point): 52 s on 16 vCPUs (Intel Xeon).", "Our DFT code, r²SCAN single point with band energies (16 atoms, 108 k-points, bands at 4 k-points): 19 s on 4 vCPUs (Intel Xeon).", "Our DFT code, r²SCAN DFPT Γ-point phonons, permittivity and Born charges with their ground state (16 atoms, 50 k-points, 72-point k-mesh for the field's response in a reduced basis): 8.0 min on 16 vCPUs (Intel Xeon).", "pydefect, finite-size charge corrections, 26 runs: 2 to 6 s each on 4 vCPUs (AMD EPYC), summing to 81 s.", "Its runs, timed or not, include those on the perfect crystal, and the semilocal search for the defect's structures."]}}